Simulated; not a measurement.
{"step": "Si(CH3)2(OC(CF3)(CHC(CF3)(O)))* → hfac* + Si(CH3)2*", "abbreviations": {"hfac": "hexafluoroacetylacetonate, C5HO2F6"}, "face": "Ru(0001)", "about": "Part of a network of reactions for the thermal atomic layer deposition of Ru on itself. The slab was cut from the crystal at rev-vdW-DF2's lattice (a = 2.711, c = 4.276 Å), and is 6.4 Å thick, with its lowest 50% of atoms held. In rev-vdW-DF2's tests of this slab with Cl, CO and an adatom, a finer k-mesh than the energies' moved an energy of adsorption by up to 0.01 eV (0.5%), a wider cell (where the site was the same) by 0.01 eV (0.6%), and more held layers by 0.07 eV (3.3%), where the percentages are of those energies' mean size.", "method": "Plane-wave PAW DFT in our DFT code. rev-vdW-DF2 made the structures and vibrations, from starts that learned potentials proposed, and r²SCAN+rVV10, optB88-vdW and RPBE are single points on those structures. optB88-vdW is close kin to rev-vdW-DF2, so their agreement shows little, and RPBE has no dispersion, so it binds large fragments too weakly. A star marks what is adsorbed. Each fragment is alone in its cell on a clean face, where a film that grows is crowded and rough. Energies are electronic, with no zero-point energy unless they say so. The slab is Ru100, with its lowest 50 atoms held, in a cell of 1.59 nm² by 25 Å, with a dipole correction. Its k-mesh is 2×2 shifted for structures and 3×3 shifted for energies, which are extrapolated from a Gaussian smearing of 0.2 eV. Each energy had a search for lower electronic states. rev-vdW-DF2's also tested for a magnet, and the other methods have spin only where it found one. Wavenumbers are with the slab held still, so by the reduced mass the stretch of a bond to one of its atoms is too low, by up to about half where that atom is much the lighter. Reactants and products are each at their lowest found, and apart, from runs that aren't among those timed here. Atoms count as bonded within 1.22 times the sum of their covalent radii plus 0.1 Å, and hollows of different stacking aren't told apart.", "search": "The learned potential PET-MAD began 18 scans and 40 guesses with the bonds half made, and refined the lowest, which it also tried at 24 other places. Another learned potential climbed from 32 copies of the lowest tops. DFT tried 3 of the lowest paths, and a lower one may exist. Moves between sites and conformers are taken to be faster than the step. One calculator jumped between all these structures, which is the likely cause of any warning on its trajectory's energy.", "known_errors": ["Against 15 barriers of small molecules on Ru, Rh, Ir and NiAl, derived from measurements (three are those of functionals that match molecular beams, one of them RPBE), the mean absolute error was 0.41 eV (46% of the mean size) in rev-vdW-DF2, 0.50 (55%) in r²SCAN+rVV10, 0.35 (39%) in optB88-vdW and 0.16 (18%) in RPBE. On average rev-vdW-DF2 put the 7 from the gas 0.56 eV (77%) too low, the 5 splittings on the surface 0.29 eV (31%) too low and the 3 recombinations 0.28 eV (22%) too high. In rev-vdW-DF2, 29 differences between them of over 0.2 eV (0.87 on average) were 58% off, and 86% had the right sign. So rev-vdW-DF2 missed our pass mark (0.2 eV and 25%, with differences under 50% off and 85% right in sign). RPBE met it. Trends between faces are barely tested. No measured case had a halogen, a precursor or a large ligand, or was on Mo or a silicide.", "A random 162 steps were searched again on PET-MAD alone, about three times as hard and from another seed. In rev-vdW-DF2 its top was over 0.1 eV lower (about 14% of a typical barrier) in 24, and that much higher in 11. Only 10 of the lower ones were converged saddles that lead to the products, and those were at most 0.5 eV lower.", "As a test of the program alone, VASP made r²SCAN+rVV10 single points on the same structures for 1099 steps of smaller fragments without spin. Its barriers differed from our DFT code's by a mean 0.004 eV (0.6% of their mean size), and by at most 0.03."], "outcome": "The top is a saddle that was converged on DFT's forces, with a negative curvature along its mode. DFT relaxations from its two sides gave the structures before and after it. Those could stop at 0.05 eV/Å, so either may be a shelf and no true minimum.", "top_above_the_reactants_eV": {"rev-vdW-DF2": 0.43, "r²SCAN+rVV10": 0.44, "optB88-vdW": 0.44, "RPBE": 0.37, "range": "0.07 eV, 17% of their mean size (0.01 eV without RPBE)"}, "reaction_energy_eV": {"rev-vdW-DF2": 0.08, "r²SCAN+rVV10": 0.03, "optB88-vdW": 0.17, "RPBE": -0.11, "range": "0.28 eV, of values near zero (0.14 eV without RPBE)", "signs": "differ, but only by RPBE's"}, "rates": {"about": "By transition-state theory, at kT/h over the highest in free energy of the top and the two sides, with no tunnelling, diffusion or count of equivalent paths. Where two fragments meet, a constant is per site, and is to be multiplied by both coverages. The adsorbate's atoms vibrate harmonically on a rigid slab, with imaginary modes and those under 50 cm⁻¹ raised to that, which understates the entropy of what is loosely bound.", "°C": [200, 300, 400], "forward": {"rev-vdW-DF2_zero_point_change_to_the_top_eV": -0.03, "rev-vdW-DF2_prefactor_over_the_top_at_300_°C_per_s": "1.4e+13", "log10_rate_constant_per_s": {"rev-vdW-DF2": [8.9, 9.7, 10.2], "r²SCAN+rVV10": [8.7, 9.6, 10.1], "optB88-vdW": [8.7, 9.6, 10.1], "RPBE": [9.5, 10.2, 10.7], "range": [0.8, 0.6, 0.6], "range_without_RPBE": [0.2, 0.1, 0.1]}}, "backward": {"rev-vdW-DF2_zero_point_change_to_the_top_eV": 0.0, "rev-vdW-DF2_prefactor_over_the_top_at_300_°C_per_s": "1.7e+12", "log10_rate_constant_per_s": {"rev-vdW-DF2": [8.6, 9.3, 9.7], "r²SCAN+rVV10": [7.9, 8.7, 9.2], "optB88-vdW": [9.4, 9.9, 10.2], "RPBE": [7.2, 8.1, 8.7], "range": [2.2, 1.8, 1.5], "range_without_RPBE": [1.5, 1.2, 1.0]}}}, "in_rev-vdW-DF2": {"apart": {"Si(CH3)2(OC(CF3)(CHC(CF3)(O)))*": "Si to 3 Ru; H to 1 Ru; O to 1 Ru; C to 1 Ru (×3); O to 2 Ru", "Si(CH3)2*": "Si to 3 Ru", "hfac*": "O to 2 Ru (×2); C to 1 Ru (×2); C to 2 Ru"}, "along_the_path": {"before": {"eV_against_the_top_on_the_structures_mesh": -0.07, "parting_Si5–O10_Å": 1.85, "bonded": "Si to 3 Ru; O to 1 Ru; C to 1 Ru (×3); O to 2 Ru"}, "top": {"eV_against_the_top_on_the_structures_mesh": 0.0, "parting_Si5–O10_Å": 2.13, "bonded": "Si to 3 Ru; O to 1 Ru; C to 1 Ru (×3); O to 2 Ru"}, "after": {"eV_against_the_top_on_the_structures_mesh": -0.22, "parting_Si5–O10_Å": 3.06, "bonded": "Si to 3 Ru; C to 1 Ru (×4); O to 2 Ru (×2)"}}, "at_the_top": {"bonds_to_the_slab_Å": {"Si5–Ru(s)": [2.44, 2.48, 2.87], "O10–Ru(s)": [2.14], "C11–Ru(s)": [2.17], "C12–Ru(s)": [2.27], "C14–Ru(s)": [2.16], "O15–Ru(s)": [2.11, 2.35]}, "own_bonds_Å": {"C1–Si5": 1.88, "Si5–C6": 1.9, "Si5–O10": 2.13, "O10–C11": 1.39, "C11–C12": 1.46, "C12–C14": 1.48, "C14–O15": 1.39, "C14–C16": 1.53, "C16–F17": 1.36, "C16–F18": 1.36, "C16–F19": 1.36, "C11–C20": 1.52, "C20–F21": 1.35, "C20–F22": 1.39, "C20–F23": 1.35}, "bader_charge_e": -0.89, "bader_charges_e": {"C1": -0.7, "Si5": 1.93, "C6": -0.73, "O10": -1.09, "C11": 0.46, "C12": -0.12, "C14": 0.45, "O15": -0.97, "C16": 1.72, "F17": -0.65, "F18": -0.62, "F19": -0.64, "C20": 1.69, "F21": -0.64, "F22": -0.64, "F23": -0.62}, "work_function_eV": {"clean": 5.29, "with_it": 5.1}, "d_band_centre_of_the_bonded_atoms_when_clean_eV": -1.46, "largest_move_of_a_slab_atom_Å": 0.11, "wavenumbers_cm-1": "21i 47 56 59 62 75 84 97 113 125 140 159 164 178 191 213 221 232 241 280 295 302 309 366 374 389 441 471 484 509 541 558 606 625 630 660 673 696 714 718 741 758 764 814 877 939 963 1000 1051 1078 1092 1147 1167 1202 1223 1243 1257 1320 1382 1388 1390 1392 2681 2930 2955 3016 3018 3028 3054", "structure_Å": "C1 0.00 0.00 3.41; H2 -0.05 -0.61 4.32; H3 0.55 0.93 3.62; H4 -1.02 0.27 3.10; Si5 0.88 -0.93 2.04; C6 2.40 -1.76 2.81; H7 3.00 -0.94 3.24; H8 3.12 -2.34 2.16; H9 2.10 -2.46 3.60; O10 -0.69 -2.36 2.10; C11 -1.04 -3.70 2.13; C12 -2.40 -4.22 2.12; H13 -2.47 -5.21 2.58; C14 -3.73 -3.60 2.01; O15 -3.85 -2.23 1.77; C16 -4.69 -4.03 3.12; F17 -5.96 -3.63 2.90; F18 -4.31 -3.50 4.32; F19 -4.71 -5.38 3.28; C20 -0.08 -4.49 3.01; F21 -0.38 -5.80 3.15; F22 1.22 -4.44 2.53; F23 -0.02 -3.96 4.26; Ru(s) -0.14 -2.01 0.06; Ru(s) 2.68 -1.99 0.06; Ru(s) 1.30 0.40 0.03; Ru(s) -1.38 -4.38 0.10; Ru(s) -4.12 -4.34 0.02; Ru(s) -5.43 -1.96 0.05; Ru(s) -2.83 -1.91 -0.04"}}, "notes": ["Whatever has over nine atoms other than H is in a wider cell than the rest. Each energy is taken against its own cell's clean slab."], "run_times": ["a search for a fragment's poses with the learned potential PET-MAD (123 atoms): 1,026 s on 16 vCPUs (AMD EPYC).", "a search for a step's saddles with the learned potential PET-MAD (123 atoms): 1,493 s on 16 vCPUs (AMD EPYC).", "rev-vdW-DF2 search for a saddle and its ends in our DFT code, with the learned potential PET-MAD choosing the steps (123 atoms): 1,863 s on 16 vCPUs (AMD EPYC).", "rev-vdW-DF2 relaxation of a slab in our DFT code (100 atoms): 82 s on 16 vCPUs (AMD EPYC).", "rev-vdW-DF2 single point on a slab in our DFT code, with a search for lower electronic states, 3 runs (100 to 123 atoms): 47 to 980 s each on 16 vCPUs (AMD EPYC).", "r²SCAN+rVV10 single point on a slab in our DFT code, with a search for lower electronic states, 2 runs (100 to 123 atoms): 266 to 403 s each on 16 vCPUs (AMD EPYC).", "optB88-vdW single point on a slab in our DFT code, with a search for lower electronic states, 2 runs (100 to 123 atoms): 78 to 511 s each on 16 vCPUs (AMD EPYC, Intel Xeon).", "RPBE single point on a slab in our DFT code, with a search for lower electronic states, 2 runs (100 to 123 atoms): 54 to 99 s each on 16 vCPUs (AMD EPYC).", "searches for saddles and their ends with a learned potential, and not DFT (123 atoms): 11 s on one shared H100.", "rev-vdW-DF2 force constants of an adsorbate by finite differences in our DFT code, 4 runs (123 atoms): 1,279 to 2,477 s each on 16 vCPUs (AMD EPYC, Intel Xeon)."]}